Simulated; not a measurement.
{"formula": "AgTaS3", "space_group": "Cmcm", "property": "vacancy", "of": {"defect": "Ta vacancy", "charge": 0}, "method": {"name": "r²SCAN supercell, relaxed in a fixed cell", "program": "dft", "known_error": "In 25 pure metals the vacancy's energy was 0.3 eV from the measured one on average and up to 1.1 eV off; no alloy or metallic compound was checked, and of magnetic compounds only two oxides, whose O vacancies were 0.3 and 0.9 eV too high."}, "notes": ["It is in a supercell of 60 atoms that repeats every 10.2 Å.", "In the compound the chemical potential of Ta is at most its element's, and wherever it is lower, the vacancy costs less by as much.", "The values leave out spin–orbit coupling.", "The remaining notes are on the crystal's structure and ground state.", "A real form can lie above another if it is made at high pressure or temperature. DFT can also misrank two forms, as r²SCAN puts rutile above anatase, and hcp Co above bcc.", "r²SCAN puts Cu's and Ag's filled d levels too high, so such a compound's gap is typically 0.6 to 1.1 eV too narrow, and can close."], "caution": "The crystal's structure or ground state is in some doubt; see the notes after the results.", "structure": {"cell": {"a": 3.387, "b": 14.139, "c": 7.781}, "sites": [["Ag", "4a", 0, 0, 0], ["Ta", "4c", 0, 0.2627, 0.25], ["S", "4c", 0, 0.8962, 0.25], ["S", "8f", 0, 0.3266, 0.5707]], "relaxed_in": "r²SCAN", "starting_structure": "a measured one from the Crystallography Open Database"}, "values": {"formation_energy_with_its_atom_put_in_its_element_eV": 6.26, "the_same_with_no_atom_moved_eV": 8.2, "element_as": "bcc Ta (space group Im-3m)", "change_of_net_moment_muB": 0.0}, "ground_state": {"method": "r²SCAN", "program": "dft", "energy_above_hull_meV_per_atom": 11, "magnetic_order": "none"}, "notes_on_the_results": {"notes": ["Relaxing moves the nearest atoms: 8 S by between 0.31 Å inwards and 0.47 Å outwards. The distances that shorten by 0.4 Å or more, to under 3.6 Å, are 2 S–S from 2.79 to 2.04 Å and 1 S–S from 4.39 to 3.31 Å.", "A learned potential (PET-OMat) gave DFT its first guess. It also pushed the atoms around this vacancy to look for other minima, and the lowest that it reached in that way led DFT to the form that counts. Such a search can miss a still lower one. Also relaxed: the same site from its first guess, 1.25 eV higher (its largest move is Ag's 0.69 Å and its shortest new contact is Ag–S at 2.58 Å). That comparison is only on the relaxation's coarser k-points.", "The remaining notes are on the crystal's structure and ground state.", "The crystal lies 11 meV per atom above another structure of this formula, one from our own calculations in space group P-1."]}, "run_times": {"this_property": ["The learned potential PET-OMat, relaxations of a supercell with a vacancy (59 atoms, 1 defect position): 63 s on 16 vCPUs (AMD EPYC).", "r²SCAN relaxation in a fixed cell, 4 runs (3×3×3 k-mesh): from 90 s (59 atoms, 7 steps) to 1.8 min (59 atoms, 8 steps) on 16 vCPUs (Intel Xeon), summing to 6.5 min.", "r²SCAN single point, 9 runs: from 37 s (59 atoms, 3×3×3 k-mesh) to 4.8 min (59 atoms, 144 k-points) on 16 vCPUs (Intel Xeon), summing to 17 min.", "r²SCAN single point (10 atoms, 162 k-points): 15 s on 4 vCPUs (Intel Xeon).", "Together these used 6.6 vCPU-hours.", "Its runs, timed or not, include those on the perfect crystal, but not any shared ones behind its element's energy."]}}